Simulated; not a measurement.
{"material": "amorphous SiO₂/largely crystalline HfO₂ with an oxide layer of 50% Po and 50% Ti", "family": "dipole layers between amorphous silica and largely crystalline hafnia", "design": {"dopant": "Po", "codopant": "Ti", "share": 50}, "added_cations_1e14_per_cm2": {"Po": 3.63, "Ti": 3.63}, "method": "Learned potentials made this structure. NEP89 quenched the two films, and PET-MAD relaxed them, and then, with every mass set to 25 u, melted the middle of the stack at 5000 K, held it at 3200 K for 4.5 ps, cooled it to 1400 K in 9 ps and then to 100 K, and relaxed it. r²SCAN at 500 eV (PAW, Γ point, dipole correction) then relaxed it for up to 12 steps, towards 0.12 eV/Å. Atoms tagged 0 stayed where the potentials put them, and those tagged 2 moved as one body. The undoped stacks' and crystalline oxides' values were calculated beforehand in the DFT code, with the same PAW files. A threshold shift is the vacuum step of a blank, which is the same stack with a layer of HfO₂, less this stack's.", "check_against_measurements": "This method missed its check: for six elements, differences between mean shifts were 0.32 V off, where 0.25 was allowed and predicting no change gives 0.44. That supports a large change's direction, and not its size. The other quantities are unchecked. No measured shift was compared for Po. Measured with Ti alone, in other stacks: about +0.25 V for 1 nm of its oxide (Maeng et al., Applied Physics Letters 96, 082905, 2010).", "limits": "There is no silicon channel, gate metal or fixed charge, and the layer was put at the interface by hand. The potentials have no explicit long-range electrostatics. PET-MAD's energies favour large dipoles more than r²SCAN's do, so it probably exaggerates differences between layers. The slab's free faces can set its gap. The melt's height is fixed by an assumed volume for each oxide, which the added thickness mostly repeats.", "note": "This is one small glass. Its step scatters from glass to glass by 0.6 to 1.2 V, depending on the layer, so only the mean of many is a prediction. A state's shares are as the DFT code divides it among the atoms, and another division would give other shares.", "zero_of_the_shifts": "The blank only adds HfO₂ to HfO₂, which should shift nothing, yet its vacuum step lies 0.26 ± 0.05 V from that of the stack with no layer, for an unknown cause. So the zero of these shifts is unsure by about that much, and those from the blank were mostly more negative than the measured ones.", "threshold_shift_of_all_cells_V": {"mean": -0.823, "standard_error": 0.069, "cells": 125, "mean_from_the_stack_with_no_layer": -0.55}, "r2SCAN": {"vacuum_step_hafnia_less_silica_eV": -0.799, "slab_gap_eV": 2.631, "highest_filled_state_shares": {"O": 0.94, "Si": 0.0, "Hf": 0.05, "Ti": 0.0, "Po": 0.0}, "lowest_empty_state_shares": {"O": 0.45, "Si": 0.03, "Hf": 0.0, "Ti": 0.01, "Po": 0.51}, "threshold_shift_V": -0.701, "largest_force_left_eV_per_angstrom": 0.229, "dopants": {"Po": {"effective_coordination_number": 4.06, "oxygen_bond_angstrom": 2.099, "share_of_its_oxygens_on_Si": 0.67, "share_of_its_oxygens_on_Hf": 0.2}, "Ti": {"effective_coordination_number": 4.82, "oxygen_bond_angstrom": 1.903, "share_of_its_oxygens_on_Si": 0.32, "share_of_its_oxygens_on_Hf": 0.63}}, "Si_O_Si_bridges": 38, "oxygens_on_one_Si": 20, "O_O_bonds": 0}, "structure_from_the_learned_potentials": {"cell_angstrom": [10.5, 10.5, 29.0], "elements": "O Si O O O O Si O O O Si O O O Si O O Si O Si O Si O O O Si O Si Si O Si Si O O O O Si O O O O O Si O O O O O Si Si Si Si O O O O O O O O Si O O Si Si Si O O Si O Si O O Hf O Hf Hf Hf Hf O Hf O Hf Hf O O Hf O Hf O Hf O Hf O O Hf O O O Hf O Hf O O O O O O O O O O Hf O O O O O O O O O O O Hf Hf Hf O Hf O O Hf O O O O Hf O Hf O Hf O O O O O O O O Ti O O O O Po Po Po O O Ti O Po O Ti O O O Ti", "tags": "010100001001101001000101011101000010001111011110110101011011111010010011112211221221121212112222111112212221122121222111122212211112121112222121111111111111111111111111", "positions_angstrom": [[2.121, 7.28, 5.109], [6.828, 8.85, 9.72], [10.264, 1.556, 7.844], [7.812, 1.839, 14.322], [2.691, 8.242, 7.598], [8.355, 8.876, 6.664], [4.831, 10.38, 5.993], [0.05, 10.174, 5.883], [7.798, 10.115, 9.452], [6.27, 8.581, 8.231], [0.687, 0.964, 6.62], [3.033, 8.215, 11.419], [1.388, 2.369, 9.763], [10.127, 7.461, 5.48], [2.368, 6.842, 10.857], [0.096, 8.623, 7.896], [5.405, 4.219, 6.259], [4.796, 5.33, 9.994], [1.073, 3.748, 7.449], [0.381, 2.865, 8.603], [3.674, 9.359, 5.414], [8.534, 3.665, 10.331], [3.021, 3.514, 5.586], [7.711, 7.712, 10.504], [0.8, 4.905, 5.125], [0.031, 10.0, 15.066], [9.352, 9.075, 15.68], [9.549, 2.022, 16.674], [0.868, 6.426, 5.693], [10.431, 0.971, 15.755], [1.425, 3.586, 5.874], [3.498, 0.993, 8.215], [4.831, 1.484, 5.519], [4.603, 10.494, 7.585], [5.577, 9.346, 10.614], [6.742, 6.724, 6.502], [9.913, 8.779, 6.434], [4.023, 2.496, 7.817], [3.408, 0.844, 9.821], [2.902, 2.85, 15.061], [2.767, 7.084, 18.095], [7.74, 5.073, 10.284], [6.857, 8.356, 6.746], [3.236, 5.786, 10.024], [5.2, 4.332, 15.433], [9.835, 3.832, 9.37], [4.962, 3.864, 10.717], [1.055, 6.288, 7.311], [4.514, 2.939, 14.947], [7.169, 6.306, 11.224], [1.317, 7.613, 8.201], [1.274, 6.489, 13.592], [0.813, 2.128, 5.47], [1.492, 6.194, 12.007], [2.126, 0.716, 7.363], [1.824, 0.352, 11.748], [4.979, 2.662, 13.358], [6.137, 9.443, 5.75], [7.747, 0.74, 11.902], [1.282, 7.436, 9.788], [2.33, 1.613, 10.801], [7.896, 2.26, 9.721], [7.332, 6.122, 12.8], [5.452, 5.758, 6.872], [8.256, 0.82, 10.382], [3.242, 7.932, 6.081], [4.287, 6.706, 6.265], [5.577, 6.428, 10.873], [4.372, 2.923, 6.274], [5.309, 5.519, 8.479], [4.258, 3.59, 12.2], [8.739, 3.323, 11.894], [2.451, 1.612, 18.247], [0.985, 3.218, 14.69], [2.594, 3.389, 21.87], [4.345, 4.803, 22.356], [6.149, 8.557, 19.784], [9.625, 3.196, 19.762], [4.344, 10.05, 22.369], [6.099, 5.915, 22.075], [7.79, 5.893, 18.66], [9.593, 3.385, 21.874], [0.844, 4.8, 22.356], [2.601, 7.996, 16.134], [1.512, 9.48, 15.242], [2.594, 0.663, 22.073], [9.482, 8.66, 19.644], [4.343, 8.676, 23.841], [4.399, 5.819, 18.575], [7.84, 3.427, 23.828], [2.537, 8.337, 19.797], [6.075, 7.19, 18.177], [9.595, 2.134, 23.458], [2.594, 8.637, 21.886], [4.341, 3.431, 23.827], [0.845, 10.048, 22.369], [8.016, 1.598, 16.924], [2.627, 4.572, 18.208], [0.192, 2.279, 13.229], [2.607, 3.118, 19.674], [7.817, 9.746, 20.264], [7.846, 4.801, 22.359], [0.844, 6.235, 23.887], [9.98, 10.034, 18.304], [4.345, 0.992, 23.886], [6.091, 3.39, 21.872], [6.092, 8.638, 21.886], [4.095, 9.432, 16.509], [7.89, 4.619, 20.282], [0.845, 0.99, 23.888], [0.847, 3.429, 23.826], [10.011, 10.327, 13.476], [2.595, 7.382, 23.465], [2.3, 9.662, 18.285], [7.85, 6.234, 23.889], [9.594, 0.658, 22.078], [6.096, 0.663, 22.075], [4.298, 4.485, 20.198], [0.94, 4.5, 20.149], [7.904, 2.171, 19.684], [0.807, 6.852, 16.56], [9.596, 5.913, 22.071], [9.592, 8.634, 21.884], [4.344, 6.236, 23.885], [4.069, 0.266, 18.209], [7.843, 10.048, 22.371], [6.095, 2.138, 23.456], [0.701, 7.278, 19.681], [0.916, 5.79, 18.366], [4.349, 7.223, 20.033], [0.01, 7.531, 13.688], [2.595, 2.139, 23.455], [7.835, 7.285, 20.048], [2.593, 5.915, 22.071], [2.57, 7.114, 14.324], [4.229, 9.804, 20.087], [6.231, 3.15, 19.778], [7.845, 0.989, 23.891], [9.596, 7.381, 23.465], [0.845, 8.676, 23.841], [6.096, 7.384, 23.467], [6.147, 4.617, 18.338], [7.84, 8.675, 23.842], [5.151, 1.737, 15.891], [4.495, 7.005, 16.109], [9.9, 0.587, 10.655], [4.672, 1.986, 19.292], [9.575, 4.808, 18.353], [3.982, 5.016, 12.874], [0.884, 0.552, 18.867], [5.948, 9.736, 18.121], [8.989, 7.352, 17.792], [0.868, 1.936, 20.21], [9.926, 3.4, 15.929], [9.286, 7.073, 15.639], [5.478, 6.116, 14.27], [0.251, 9.547, 11.751], [2.948, 2.674, 11.819], [10.272, 2.105, 18.113], [6.856, 1.044, 15.643], [6.999, 7.133, 15.65], [4.406, 9.487, 12.234], [0.87, 5.073, 14.224], [8.92, 1.845, 12.93], [0.863, 9.747, 20.326], [6.658, 9.794, 15.547], [5.239, 8.298, 13.49], [5.791, 8.491, 16.575]]}, "structure_after_r2SCAN": {"cell_angstrom": [10.5, 10.5, 29.0], "elements": "O Si O O O O Si O O O Si O O O Si O O Si O Si O Si O O O Si O Si Si O Si Si O O O O Si O O O O O Si O O O O O Si Si Si Si O O O O O O O O Si O O Si Si Si O O Si O Si O O Hf O Hf Hf Hf Hf O Hf O Hf Hf O O Hf O Hf O Hf O Hf O O Hf O O O Hf O Hf O O O O O O O O O O Hf O O O O O O O O O O O Hf Hf Hf O Hf O O Hf O O O O Hf O Hf O Hf O O O O O O O O Ti O O O O Po Po Po O O Ti O Po O Ti O O O Ti", "tags": "010100001001101001000101011101000010001111011110110101011011111010010011112211221221121212112222111112212221122121222111122212211112121112222121111111111111111111111111", "positions_angstrom": [[2.121, 7.28, 5.109], [6.825, 9.003, 9.69], [10.264, 1.556, 7.844], [7.768, 2.189, 14.239], [2.691, 8.242, 7.598], [8.355, 8.876, 6.664], [4.831, 10.38, 5.993], [0.05, 10.174, 5.883], [7.737, 10.316, 9.441], [6.27, 8.581, 8.231], [0.687, 0.964, 6.62], [3.062, 8.322, 11.315], [1.41, 2.439, 9.756], [10.127, 7.461, 5.48], [2.421, 6.909, 10.814], [0.096, 8.623, 7.896], [5.405, 4.219, 6.259], [4.853, 5.419, 10.008], [1.073, 3.748, 7.449], [0.381, 2.865, 8.603], [3.674, 9.359, 5.414], [8.46, 3.836, 10.22], [3.021, 3.514, 5.586], [7.746, 7.929, 10.519], [0.8, 4.905, 5.125], [0.087, 10.478, 14.941], [9.383, 9.561, 15.506], [9.519, 2.432, 16.561], [0.868, 6.426, 5.693], [10.48, 1.451, 15.627], [1.425, 3.586, 5.874], [3.498, 0.993, 8.215], [4.831, 1.484, 5.519], [4.603, 10.494, 7.585], [5.537, 9.476, 10.546], [6.742, 6.724, 6.502], [9.913, 8.779, 6.434], [4.023, 2.496, 7.817], [3.422, 0.903, 9.829], [2.754, 3.31, 15.03], [2.824, 7.677, 17.995], [7.802, 5.315, 10.168], [6.857, 8.356, 6.746], [3.291, 5.846, 10.001], [5.147, 4.592, 15.462], [9.811, 3.845, 9.321], [5.075, 3.995, 10.792], [1.055, 6.288, 7.311], [4.373, 3.237, 15.03], [7.215, 6.491, 11.173], [1.317, 7.613, 8.201], [1.305, 6.89, 13.442], [0.813, 2.128, 5.47], [1.658, 6.207, 12.013], [2.126, 0.716, 7.363], [1.808, 0.484, 11.732], [4.899, 2.814, 13.488], [6.137, 9.443, 5.75], [7.499, 1.005, 11.887], [1.276, 7.442, 9.784], [2.372, 1.728, 10.802], [7.699, 2.486, 9.642], [7.359, 6.296, 12.748], [5.452, 5.758, 6.872], [8.072, 1.075, 10.383], [3.242, 7.932, 6.081], [4.287, 6.706, 6.265], [5.624, 6.586, 10.803], [4.372, 2.923, 6.274], [5.309, 5.519, 8.479], [4.312, 3.738, 12.248], [8.589, 3.543, 11.799], [2.531, 2.24, 18.092], [0.832, 3.741, 14.578], [2.695, 3.995, 21.73], [4.446, 5.409, 22.216], [6.236, 9.211, 19.63], [9.702, 3.787, 19.618], [4.445, 10.656, 22.23], [6.2, 6.521, 21.936], [7.858, 6.47, 18.553], [9.694, 3.991, 21.734], [0.945, 5.406, 22.216], [2.639, 8.41, 15.997], [1.551, 9.898, 15.095], [2.695, 1.269, 21.934], [9.587, 9.278, 19.55], [4.444, 9.282, 23.701], [4.48, 6.422, 18.435], [7.941, 4.033, 23.689], [2.662, 8.984, 19.659], [6.155, 7.794, 18.055], [9.696, 2.74, 23.318], [2.694, 9.243, 21.746], [4.442, 4.037, 23.687], [0.946, 10.654, 22.23], [8.025, 1.879, 16.803], [2.724, 5.163, 18.078], [0.118, 2.75, 13.133], [2.717, 3.714, 19.541], [7.908, 10.37, 20.101], [7.947, 5.407, 22.22], [0.945, 6.841, 23.747], [10.118, 10.574, 18.146], [4.446, 1.598, 23.746], [6.192, 3.996, 21.732], [6.193, 9.244, 21.746], [4.137, 9.821, 16.327], [7.981, 5.214, 20.144], [0.946, 1.596, 23.748], [0.948, 4.035, 23.687], [10.039, 10.744, 13.354], [2.696, 7.988, 23.325], [2.423, 10.303, 18.141], [7.951, 6.84, 23.75], [9.695, 1.264, 21.938], [6.197, 1.269, 21.936], [4.399, 5.079, 20.056], [1.034, 5.103, 20.011], [7.978, 2.791, 19.501], [0.845, 7.373, 16.462], [9.697, 6.519, 21.932], [9.693, 9.24, 21.745], [4.445, 6.842, 23.745], [4.167, 0.916, 17.968], [7.944, 10.654, 22.232], [6.196, 2.744, 23.317], [0.784, 7.911, 19.549], [1.026, 6.38, 18.3], [4.442, 7.833, 19.887], [0.253, 8.132, 13.166], [2.696, 2.745, 23.316], [7.94, 7.904, 19.892], [2.694, 6.521, 21.931], [2.605, 7.461, 14.216], [4.36, 10.42, 19.92], [6.298, 3.755, 19.65], [7.946, 1.595, 23.751], [9.697, 7.987, 23.325], [0.946, 9.282, 23.701], [6.197, 7.99, 23.327], [6.232, 5.22, 18.2], [7.941, 9.281, 23.703], [4.985, 2.037, 16.04], [4.556, 7.354, 16.042], [9.693, 1.006, 10.801], [4.754, 2.583, 19.136], [9.667, 5.421, 18.209], [4.124, 5.206, 12.88], [0.99, 1.157, 18.719], [6.011, 10.312, 17.878], [9.011, 7.933, 17.616], [0.957, 2.552, 20.044], [9.75, 3.824, 15.776], [9.27, 7.58, 15.63], [5.545, 6.331, 14.249], [0.145, 9.795, 11.687], [3.026, 2.82, 11.771], [10.287, 2.646, 17.962], [6.79, 1.425, 15.557], [7.109, 7.506, 15.59], [4.395, 9.572, 12.157], [0.612, 5.669, 14.24], [8.871, 2.08, 12.814], [0.972, 10.373, 20.184], [6.63, 10.194, 15.277], [5.3, 8.358, 13.342], [5.807, 8.948, 16.435]]}, "run_times": ["melt and quench of 2 cells with the learned potential PET-MAD, 64 runs (168 atoms): 2,137 to 4,847 s each on 4 vCPUs (AMD EPYC, Intel Xeon).", "r²SCAN relaxation, 127 runs (168 atoms): 443 to 2,405 s each on 16 vCPUs (AMD EPYC, Intel Xeon).", "HSE06 single point, 4 runs (168 atoms): 873 to 1,854 s each on 16 vCPUs (AMD EPYC, Intel Xeon)."]}